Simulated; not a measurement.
{"formula": "BaAgAu2Ga2", "space_group": "P-3m1", "property": "optical response and colour of a metal", "method": {"name": "r²SCAN", "program": "dft", "known_error": "In our tests on 21 metals, its reflectance near 633 nm missed the measured one by 4 percentage points in the median, but by 19 to 28 in copper, TiN and AuAl₂, and in an earlier test by 38 in VN."}, "notes": ["The spectrum is that of independent particles, without local fields or spin–orbit coupling. The free electrons' damping isn't calculated, but taken as 0.1 eV. The transitions between bands are smeared by 0.1 eV, and their lifetimes, which would smooth peaks and dips, are left out.", "A reflectance is a flat surface's at normal incidence, and the colour is that of its mirror reflection in daylight. They and ε are means over polarisations. The film is free-standing and has that mean ε, and the sunlight is AM1.5G. The sphere is far smaller than the wavelength, and a value for a range is a mean over photon energy. The dip is the lowest clear local minimum from 390 to 750 nm, and its place is only rough.", "r²SCAN puts the filled d bands of Au too high, so any transitions from them begin too low, in a true metal by some tenths of an eV.", "The lowest plasmon is taken as the first energy at which ε₁ rises through zero with an ε₂ under 2, or under 5 if that zero is sharp. The strongest peak of energy loss can lie far higher. Over 8 eV ε₁ often grazes zero, so the plasmon can be many eV wide, and another zero could have counted. Its energy hasn't been tested against measurement."], "values": {"unscreened_plasma_energy_of_free_electrons_eV": 5.16, "least_unscreened_plasma_energy_over_polarisations_eV": 1.15, "polarisation_of_plasmon_and_onset": "across c", "lowest_plasmon_eV": 9.85, "interband_onset_eV": null, "reflectance_percent": {"450 nm": 49, "550 nm": 52, "633 nm": 66, "650 nm": 68}, "permittivity_at_633_nm": {"ε1": -2.3, "ε2": 16}, "dip_in_reflectance": {"wavelength_nm": 460, "reflectance_percent": 49}, "interband_ε2": {"0.5 eV": 31, "0.75 eV": 16, "1 eV": 11, "1.25 eV": 19, "1.5 eV": 19, "2 eV": 15, "3 eV": 13, "5 eV": 4.9}, "plasmonic_quality_−ε1/ε2_at_633_nm": 0.15, "colour_CIELAB": {"L*": 79, "a*": 5, "b*": 5, "C*": 7}, "sunlight_absorbed_by_an_opaque_piece_percent": 38, "daylight_through_a_10_nm_film_percent": 28, "width_of_hyperbolic_range_eV": 0.71, "absorption_of_a_small_sphere_in_water_um2_per_um3": {"400 to 700 nm": 20, "700 to 1350 nm": 3.6}, "mean_interband_ε2_from_800_to_2500_nm": 18}, "structure": {"cell": {"a": 4.501, "c": 7.723}, "sites": [["Ba", "1a", 0, 0, 0], ["Ag", "1b", 0, 0, 0.5], ["Au", "2d", "1/3", "2/3", 0.3168], ["Ga", "2d", "1/3", "2/3", 0.6789]], "relaxed_in": "r²SCAN", "starting_structure": "a calculated one from the Alexandria database"}, "ground_state": {"method": "r²SCAN", "program": "dft", "energy_above_hull_meV_per_atom": 29, "magnetic_order": "none"}, "notes_on_the_results": {"notes": ["The free electrons' plasma energy is 5.16 eV (6.3 across c and 1.2 along c). The plasmon is given for light polarised across c, where the crystal conducts best. That polarisation's ε₁ first rises through zero at 7.74 eV, but with an ε₂ of 2.2 that is too damped to count as a plasmon. With such a loss a zero counts only if its width is under a fifth of its energy, and this one's width is 4.99 eV. The lowest zero that is sharp, or has little loss, is the plasmon at 9.85 eV.", "Up to 8 eV, the mean ε₂ of the transitions between bands has a local peak of 22 at 1.4 eV. For light polarised across c, the ε₂ of the transitions between bands is already over 1 at 0.3 eV, the lowest energy that is looked at, so no onset is given. A clear window, in which it stays under 1 just above the plasmon, is looked for only where the plasmon lies under 5 eV.", "At 633 nm, by axis, ε is −9.8 + 7.5i across c and 13 + 32i along c. Depending on the polarisation, it reflects 71% across c and 57% along c, a contrast of 14 points.", "Between 0.5 and 5 eV, a small sphere of it in water absorbs with its most prominent peak at 2.10 eV, where its cross-section for each volume is 22 μm² per μm³ and ε is −4.6 + 7.6i for the polarisation that absorbs most. By 5 eV that cross-section has risen further, to 99. The sphere's plasmon needs ε₁ near −3.5 and a small ε₂.", "From 0.38 eV to 1.09 eV the crystal is hyperbolic: ε₁ is negative for one polarisation and positive for another, and in both larger in size than ε₂. The loss matters least at 0.92 eV, where ε is −39 + 16i across c and 17 + 7.0i along c. Its lower end is set by the positive ε₁, and just beyond it ε is 15 + 16i along c. Its upper end is set by the negative ε₁, and just beyond it ε is −19 + 20i across c. The next widest such range is from 1.53 to 1.80 eV."]}, "run_times": {"this_property": ["r²SCAN single point with independent-particle optics (6 atoms, 576 k-points, 92 bands, k·p interpolation between the k-points): 66 s on 4 vCPUs (AMD EPYC)."]}}